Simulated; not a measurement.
{"formula": "ZrO2", "space_group": "Pca2_1", "property": "point defect", "of": {"defect": "C on Zr's site"}, "method": {"name": "HSE06 supercell at one k-point, with the atoms relaxed from where r²SCAN left them after a search in PBEsol, and corrected for its size, with r²SCAN's changes of energy in a larger supercell of 192 atoms", "program": "VASP 6.6.1, with our DFT code for the band gap and the permittivities, and pydefect 0.10.1 for the correction", "known_error": "This sort of defect wasn't checked systematically, but donors' levels deeper than 0.1 eV were 0.3 eV from measured ones on average, and anion vacancies' 0.5 eV; it binds localised holes less deeply than our study in r²SCAN, by up to 2 eV in the widest gaps; those tests had no larger supercell and no relaxation in the hybrid. This method failed a later check on impurities of many sorts, though it would have passed without the cases in Ge. It missed 11 of 52 measured levels, and we allowed at most a fifth. With each missed one put at a band edge, it was off by 17% of the gap on average, and a guess of mid-gap by 24%. That leaves out 54 more, which it hadn't settled or hadn't been run for. Of the 33 in hosts other than Ge it missed 2, and was off by 9%, against that guess's 24%."}, "notes": ["Charges from +4 to −2 were calculated, in a supercell of 96 atoms whose images lie 10.6 Å apart. There, at one mean-value k-point, away from Γ, VASP relaxed 73 defect structures with PBEsol, and then, with r²SCAN, the best at each charge that the defect held. A relaxation stops, often at its first step in the second functional, once it is predicted to gain under 4 meV more in the first or 8 meV in the second, and that gain is counted. One that runs out of steps may have up to 50 meV left. The size correction (after Kumagai and Oba) uses a static permittivity of 22 to 28 by axis.", "An electron that might trap itself beside it wasn't sought. This C has no valence electron left to give once the defect's charge is 0, so at +2 and +4 the further holes are on the host's atoms. Only the nearest neighbours are listed, so longer bonds may be left out.", "The remaining notes are on the crystal's structure and ground state.", "The gap in r²SCAN is typically 20 to 30% too narrow, by our tests."], "structure": {"cell": {"a": 5.287, "b": 5.073, "c": 5.098}, "sites": [["Zr", "4a", 0.0306, 0.2336, 0], ["O", "4a", 0.1342, 0.4323, 0.3582], ["O", "4a", 0.2294, 0.9637, 0.7512]], "relaxed_in": "r²SCAN", "starting_structure": "a calculated one from the Materials Project"}, "values": {"host_band_gap_eV": 5.51, "stable_charges": [4, 2, 0, -2], "further_charges_may_be_stable": true, "transition_levels": [{"charges": "+4/+2", "above_valence_band_eV": 0.79, "below_conduction_band_eV": 4.71}, {"charges": "+2/0", "above_valence_band_eV": 0.97, "below_conduction_band_eV": 4.54}, {"charges": "0/-2", "above_valence_band_eV": 4.25, "below_conduction_band_eV": 1.25}]}, "ground_state": {"method": "r²SCAN", "program": "our DFT code", "energy_above_hull_meV_per_atom": 17, "magnetic_order": "none"}, "notes_on_the_results": {"notes": ["VASP then relaxed the perfect cell and eight of the defect's structures in HSE06, on the same lattice. The perfect cell's atoms moved by up to 0.02 Å, which gained 0.04 eV, and the defect's structures were given the same moves beforehand. The valence-band top is the perfect cell's highest level, moved by r²SCAN's step from its k-point to the true top. The gap of 5.51 eV is HSE06's by our DFT code on r²SCAN's structure, plus the 0.01 eV by which relaxing widened it at the cell's k-point.", "With r²SCAN, VASP also relaxed the states that are stable or nearly so in a larger supercell, of 192 atoms whose images lie 14.4 Å apart, and corrected them likewise. That changed their energies by +0.33 eV at +4, +0.16 eV at +3, +0.04 eV at +2, +0.01 eV at +1, −0.01 eV at 0, −0.03 eV at −1 and +0.09 eV at −2. HSE06 wasn't run in that cell, and its energies at those charges are given the same changes. A still larger cell might move a level by up to as much again, either way.", "As the Fermi level rises through the gap, the defect's charge goes from +4 to +2, then 0, then −2. (+4/+2) lies 0.79 eV above the valence-band top and 4.71 eV below the conduction-band bottom. It takes more than one electron at once, but there the charge +3 lies 0.00 eV higher, so near that a negative U isn't shown. (+2/0) lies 0.97 eV above the valence-band top and 4.54 eV below the conduction-band bottom. It takes more than one electron at once (negative U), and there the charge +1 lies 0.12 eV higher. (0/−2) lies 4.25 eV above the valence-band top and 1.25 eV below the conduction-band bottom. It takes more than one electron at once (negative U), and there the charge −1 lies 0.57 eV higher.", "Counting from the valence-band top, the study from r²SCAN's energies, in HSE06's gap of 5.50 eV on r²SCAN's structure, has (+4/+3) at 0.64 eV; (+3/+1) at 0.75 eV; (+1/0) at 0.93 eV; (0/−2) at 4.07 eV. That study's energy at a charge of +1 isn't plain r²SCAN's, whose self-interaction tends to spread a carrier. The trapped hole's energy is taken from its orbital, as calculated in the same structure without that carrier.", "At a charge of 0, it has 3 O at 1.28 to 1.31 Å, where Zr had 7 O at 2.04 to 2.29 Å (of which 4 O are now 3.05 to 3.55 Å away), and lies 1.3 Å off the site. At a charge of −2, it has 2 O at 1.30 Å, where Zr had 7 O at 2.04 to 2.29 Å (of which 5 O are now 2.71 to 3.77 Å away), and lies 1.7 Å off the site, and one O atom has moved 1.0 Å away from the defect's site. At a charge of +2, it has 3 O at 1.28 to 1.31 Å, where Zr had 7 O at 2.04 to 2.29 Å (of which 4 O are now 2.75 to 3.56 Å away), and lies 1.3 Å off the site, and one O atom has moved 1.3 Å off its site, and two O have formed a bond of 1.46 Å. At a charge of +4, it has 3 O at 1.24 to 1.34 Å, where Zr had 7 O at 2.04 to 2.29 Å (of which 4 O are now 3.05 to 4.08 Å away), and lies 1.2 Å off the site, and 2 O atoms have moved 1.0 to 1.2 Å away from the defect's site, and two O have formed a bond of 1.46 Å.", "The defect's own relaxation in HSE06 gained 0.06 eV at +4, 0.08 eV at +3, 0.04 eV at +2, 0.05 eV at +1, 0.03 eV at 0, 0.08 eV at −1 and 0.04 eV at −2. With self-interaction taken out, the study in r²SCAN traps a hole 0.93 eV from the valence-band top, at a charge of +1. Methods can differ by half an eV or more on such a carrier, even on one structure.", "The following capture's numbers are only for information, and aren't settled, since one of its two states isn't counted as stable. At a charge of +2 the defect can capture an electron from the conduction-band bottom, which frees 4.42 eV. The atoms then move, by 6.9 amu^½ Å in mass-weighted distance, and give 4.23 eV to phonons, so the emission peaks at 0.19 eV. Of that relaxation, 0.22 eV is the correction for the cell's size, mostly for the ions' polarisation beyond it. The motion and its forces are only those within the cell. By the forces that set off that motion, the phonons' mean energy is 14 meV, and so the Huang–Rhys factor is 292. That makes the band 0.58 eV wide at half its height in the cold, and 1.11 eV at 300 K. The two states' parabolas cross 0.00 eV up, which is the classical barrier to capture without light. Any error in HSE06's gap passes into these energies. This capture is at the level (+2/+1), 1.09 eV above the valence-band top and 4.42 eV below the conduction-band bottom. That isn't among the levels above, since the state at a charge of +1 misses being stable by 0.12 eV where it comes nearest. In that state, with one unpaired electron and 71% of the atoms' spin on one O, it has 3 O at 1.29 Å, where Zr had 7 O at 2.04 to 2.29 Å (of which 4 O are now 3.07 to 3.53 Å away), and lies 1.3 Å off the site.", "In the study in r²SCAN, but for the move of the valence-band top to HSE06's, the last hole at a charge of +4 and +2 is bound hardly more deeply, if at all, than one that traps itself in the perfect crystal, which gains 0.52 eV with its self-interaction avoided. So it may belong or pass to the host, and those charges may not be stable. HSE06 often makes so wide a gap too narrow, by a few tenths of an eV or, in the widest, by over 2 eV, so levels may lie further from one edge or both than is given, and one just inside the true gap may be missed.", "The functionals r²SCAN, HSE06 and DD-RSH-CAM agree that this defect can turn positive (a donor level) or negative (an acceptor level), but not on its charges: in r²SCAN it is stable at a charge of +4, +3, +1, 0 and −2; in HSE06 at +4, +2, 0 and −2; in DD-RSH-CAM at +4, +3, +2, +1, 0 and −2. A level counts here however deep it is, and needn't dope the crystal. Further charges may be stable in r²SCAN and HSE06. Of the levels that can be compared, (+4/+3) differs most: r²SCAN and DD-RSH-CAM put it 12% and 21% of the way up their gaps, and differ by 9% of the gap. These results aren't independent: each hybrid starts from r²SCAN's structures and spins and tries no other charge, and r²SCAN takes HSE06's band edges.", "Across a series of dopants on Zr's site in this crystal, r²SCAN, HSE06 and DD-RSH-CAM agree on the trend of the levels that all three give as values. Among 12 dopants, 24 pairs of those levels have the same charges and lie at least 5% of the gap apart in some functional, and all three put 24 of these pairs in the same order. That leaves out any level that one of them doesn't settle, on which they may agree less. On whether a dopant can turn positive, negative, both or neither anywhere in the gap, they agree for 9 of the 10 whose stable charges all three give.", "The remaining notes are on the crystal's structure and ground state.", "The crystal lies 17 meV per atom above another structure of this formula, a measured one (COD 2300296) in space group P2_1/c."]}, "run_times": {"this_property": ["Our DFT code, r²SCAN single point (12 atoms, 72 k-points): 4 s on 4 vCPUs (AMD EPYC).", "Our DFT code, HSE06 single point with band energies (12 atoms, 36 k-points, bands at 8 k-points): 55 s on 16 vCPUs (Intel Xeon).", "Our DFT code, r²SCAN single point with band energies (12 atoms, 128 k-points, bands at 4 k-points): 6 s on 4 vCPUs (AMD EPYC).", "Our DFT code, r²SCAN DFPT Γ-point phonons, permittivity and Born charges with their ground state (12 atoms, 72 k-points, further k-points of its own for the field's response): 13 s on 16 vCPUs (AMD EPYC).", "pydefect, finite-size charge corrections, 100 runs: 2 to 6 s each on 4 vCPUs, summing to 4.1 min.", "Its runs, timed or not, include those on the perfect crystal, and the semilocal search for the defect's structures."]}}